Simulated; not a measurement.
{"formula": "LaMg2NbN4", "space_group": "Pmn2_1", "property": "lattice thermal conductivity", "of": {"temperature_K": 600}, "method": {"name": "the phonons' Boltzmann equation with three-phonon, four-phonon and isotope scattering, and wave-like tunnelling between branches, on forces from r²SCAN", "program": "The DFT code, phono3py 4.13 and FourPhonon 1.3, with our own scripts for the force constants", "known_error": "In our test of r²SCAN near 300 K on 44 crystals that are bonded in three dimensions, it lay typically 13% above single crystals' measured values and 50% above polycrystals', and one in ten was off by a factor of 2."}, "notes": ["The crystal is taken as perfectly ordered, and any mixing of its elements on one kind of site, as in a solid solution, would usually lower the conductivity, and greatly if their masses differ widely.", "The conductivity is a mean over directions, for the perfect lattice as it is at 0 K, whether or not that survives to this temperature.", "The force constants were fitted to the forces in 86 randomly displaced supercells, with Born charges found by perturbation theory with r²SCAN.", "The strongest bonds set the cubic forces' share, which says little of a loosely held atom.", "The carriers' medians are weighted by the heat that each mode carries, and that of the free path needn't be the product of the other two. These medians follow whichever modes still carry the heat, so more scattering can raise them.", "The carriers' speed along a direction is only its part that way, and the figures that name no direction are of the mean.", "Branches are counted from the lowest at each wavevector.", "The phonons' mesh has 441 wavevectors, and a listed mode's share of the heat is that of all its equivalent wavevectors together. The modes nearest Γ also stand for the longer waves that the mesh misses, so their shares, and those of the lowest frequencies, depend on the mesh.", "Tunnelling between branches is in the conductivity, and is left out of the shares of the heat and of the medians.", "An element's sites are numbered in the order in which the structure lists them.", "Wavevectors q are in the reciprocal axes of the conventional cell.", "The remaining notes are on the crystal's structure and ground state.", "The gap in r²SCAN is typically 20 to 30% too narrow, by our tests."], "structure": {"cell": {"a": 7.4, "b": 5.938, "c": 5.465}, "sites": [["La", "2a", 0, 0.1776, 0], ["Mg", "4b", 0.2493, 0.3316, 0.4846], ["Nb", "2a", 0, 0.8056, 0.4797], ["N", "2a", 0, 0.1352, 0.5322], ["N", "2a", 0, 0.786, 0.1245], ["N", "4b", 0.2162, 0.6608, 0.6055]], "relaxed_in": "r²SCAN", "starting_structure": "a calculated one from the Alexandria database"}, "values": {"conductivity_W_per_m_K": 4.2, "conductivity_by_axis_W_per_m_K": {"a": 5.7, "b": 2.7, "c": 4.1}, "isotopically_pure_conductivity_W_per_m_K": 4.2, "conductivity_in_100_nm_grains_W_per_m_K": 2.8, "conductivity_by_axis_within_one_100_nm_grain_W_per_m_K": {"a": 3.8, "b": 1.9, "c": 2.8}, "frequency_below_which_heat_is_carried_in_100_nm_grains_cm-1": {"50%": 64, "90%": 285}, "percent_of_heat_by_the_lowest_three_branches_in_100_nm_grains": 61, "lattice_thermal_diffusivity_mm2_per_s": 1.6, "isochoric_heat_capacity_MJ_per_m3_K": 2.55, "heat_carriers": {"median_free_path_nm": 45, "median_speed_km_per_s": 3.0, "median_lifetime_ps": 13, "percent_of_heat_capacity_that_carries_half_the_heat": 0.48}, "heat_carriers_along_the_best_direction": {"median_speed_km_per_s": 2.8, "median_lifetime_ps": 13, "percent_of_heat_capacity_that_carries_half_the_heat": 0.25}, "heat_carriers_along_the_worst_direction": {"median_speed_km_per_s": 2.1, "median_lifetime_ps": 13, "percent_of_heat_capacity_that_carries_half_the_heat": 0.16}, "frequency_below_which_heat_is_carried_cm-1": {"50%": 53, "90%": 242}, "percent_of_heat_by_frequency_cm-1": {"0 to 50": 47, "50 to 100": 30, "100 to 150": 5, "150 to 200": 3, "200 to 250": 5, "250 to 300": 3, "300 to 350": 1, "over 350": 5}, "percent_of_heat_by_branch": {"1": 22, "2": 32, "3": 20, "4": 2, "5": 4, "6": 2, "7 to 48": 18}, "modes_that_carry_the_most_heat": [{"branch": 2, "at": "q = (1/7, 0, 0)", "equivalent_wavevectors": 2, "frequency_cm-1": 25, "speed_km_per_s": 3.9, "lifetime_ps": 90, "percent_of_heat": 4.5}, {"branch": 3, "at": "q = (1/7, 0, 0)", "equivalent_wavevectors": 2, "frequency_cm-1": 41, "speed_km_per_s": 6.2, "lifetime_ps": 32, "percent_of_heat": 4.0}, {"branch": 2, "at": "q = (0, 0, 1/9)", "equivalent_wavevectors": 2, "frequency_cm-1": 24, "speed_km_per_s": 3.5, "lifetime_ps": 76, "percent_of_heat": 3.2}, {"branch": 3, "at": "q = (1/7, 0, 1/9)", "equivalent_wavevectors": 4, "frequency_cm-1": 60, "speed_km_per_s": 6.2, "lifetime_ps": 14, "percent_of_heat": 3.2}, {"branch": 3, "at": "q = (0, 0, 1/9)", "equivalent_wavevectors": 2, "frequency_cm-1": 43, "speed_km_per_s": 6.0, "lifetime_ps": 24, "percent_of_heat": 3.0}, {"branch": 2, "at": "q = (1/7, 1/7, 0)", "equivalent_wavevectors": 4, "frequency_cm-1": 36, "speed_km_per_s": 3.3, "lifetime_ps": 39, "percent_of_heat": 2.9}, {"branch": 1, "at": "q = (1/7, 0, 0)", "equivalent_wavevectors": 2, "frequency_cm-1": 20, "speed_km_per_s": 3.2, "lifetime_ps": 74, "percent_of_heat": 2.5}, {"branch": 2, "at": "q = (0, 1/7, 1/9)", "equivalent_wavevectors": 4, "frequency_cm-1": 36, "speed_km_per_s": 3.2, "lifetime_ps": 34, "percent_of_heat": 2.4}], "heat_capacity_weighted_anharmonic_linewidth_percent_of_frequency": 2.7, "cubic_forces_at_classical_thermal_displacements_percent_of_harmonic": 21, "four_phonon_percent_of_heat_carrying_phonons_scattering": 6, "tunnelling_percent_of_conductivity": 8}, "ground_state": {"method": "r²SCAN", "program": "dft", "energy_above_hull_meV_per_atom": 10, "magnetic_order": "none"}, "notes_on_the_results": {"notes": ["The conductivity would be 6% higher without four-phonon scattering, and unchanged in the relaxation-time approximation.", "Our own correction for the longest sound waves, which phono3py's mesh samples poorly, gives 15% of the conductivity.", "The grains' walls are taken to scatter every phonon. The conductivity in grains includes 0.35 W/(m K) of tunnelling, which was calculated again with the walls' scattering added to the modes' widths. The values by axis within one grain include tunnelling.", "Tunnelling isn't calculated again for the mean values without four-phonon scattering and with one isotope of each element, but is held at 0.35 W/(m K).", "By the fitted force constants, the lowest optical mode at Γ is 87 cm⁻¹, moving the atoms mostly along a, with 74% of its kinetic energy on La, 14% on Nb and 12% on N (11% on N3); and the lowest mode of the waves that double the cell, at q = (0, 1/2, 0), is 53 cm⁻¹, moving the atoms mostly along a, with 63% of its kinetic energy on La, 16% on N (11% on N3) and 12% on Mg. A mode can be low because its atoms are heavy, so these shares needn't show which atom is held most loosely.", "A separate calculation of its harmonic spectrum, by frozen waves, found no imaginary mode at its own wavevectors."]}, "run_times": {"this_property": ["Drawing of randomly displaced supercells: 2 s on 4 vCPUs (AMD EPYC).", "r²SCAN single point, 66 runs: from 7 s (48 atoms, 2×2×2 k-mesh) to 23 s (80 atoms, 2×2×2 k-mesh) on 16 vCPUs (AMD EPYC), summing to 14 min.", "r²SCAN single point, 24 runs: from 18 s (48 atoms, 4 k-points) to 29 s (64 atoms, 4 k-points) on 4 vCPUs (AMD EPYC), summing to 9.8 min.", "r²SCAN DFPT permittivity and Born charges with their ground state (16 atoms, 36 k-points, further k-points of its own for the field's response): 18 s on 16 vCPUs (AMD EPYC).", "phono3py and FourPhonon, phonon Boltzmann transport with three-phonon scattering and randomly sampled four-phonon processes, after a fit of force constants to given forces (16 atoms, 441 three-phonon q-points): 3.6 min on 16 vCPUs (AMD EPYC).", "Together these used 5.3 vCPU-hours."]}}